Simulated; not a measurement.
{"formula": "NiCo3O8", "space_group": "R-3m", "property": "magnetic ordering temperature, exchange couplings and magnons", "method": {"name": "r²SCAN+U+rVV10 (U = 2.4 eV on Ni and 2.3 eV on Co) fit to collinear orders' energies, with a classical Monte Carlo", "program": "The DFT code and UppASD 6.0.2", "known_error": "On oxides and fluorides with a U it was mostly too low, and came within a quarter of the measured ordering temperature for 7 of 9 in our first test but only 1 of 11 in a second, where it gave 0.1 to 2 times the measured one, and it was far too high for a ferromagnetic iodide."}, "notes": ["These values belong to the calculated collinear order, which may well not be the real one, and another order would have others.", "The couplings are from the energies of collinear orders, with the relaxed crystal held. 17 runs were made, in cells of up to 24 atoms. The k-meshes have 36 to 80 points. The order's distortion, which is averaged out of the structure, is left out of these runs too. It lowers the calculated order, so the model can understate that order's stability and its ordering temperature.", "The model leaves out anisotropy, which can hold a collinear order against a small gain.", "The Curie–Weiss temperature is much rougher than an ordering temperature, and can have the wrong sign where couplings compete.", "A coupling's neighbours are the number of such pairs that an atom of its first site has, on average.", "With the same couplings, quantum spins S would have mean-field and Curie–Weiss temperatures (S + 1)/S times as large as these classical ones.", "With a U the couplings and magnons may still be too strong. Classical spins order too low, which can hide that in the temperature.", "The remaining notes are on the crystal's structure and ground state.", "In our tests on oxides, the gap in r²SCAN with a U missed measured ones by 0.5 eV on average, and was about as often too wide as too narrow.", "r²SCAN+U+rVV10 can choose the wrong magnetic order, or give one to a crystal that really has none."], "caution": "Some of these results are doubtful; see the notes after them.", "structure": {"cell": {"a": 5.595, "c": 13.104}, "sites": [["Ni", "3a", 0, 0, 0], ["Co", "9e", 0.5, 0, 0], ["O", "6c", 0, 0, 0.2627], ["O", "18h", 0.1657, 0.8343, 0.0712]], "relaxed_in": "r²SCAN+U+rVV10 (U = 2.4 eV on Ni and 2.3 eV on Co)", "starting_structure": "a calculated one from the Materials Project"}, "values": {"neel_temperature_K": null, "mean_field_temperature_K": null, "curie_weiss_temperature_K": -65, "model_keeps_the_order": false, "magnon_bandwidth_meV": null, "mean_spins_with_what_they_induce_μB": {"Co": 1.0}, "chief_couplings": [{"pair": "Co–Co", "distance_Å": 2.8, "neighbours": 4, "spins": "67% opposed", "J_meV": -4.23}, {"pair": "Co–Co", "distance_Å": 4.66, "neighbours": 4, "spins": "33% opposed", "J_meV": 0.07}, {"pair": "Co–Co", "distance_Å": 4.85, "neighbours": 4, "spins": "67% opposed", "J_meV": -0.39}, {"pair": "Co–Co", "distance_Å": 5.43, "neighbours": 4, "spins": "opposed", "J_meV": -0.1}, {"pair": "Co–Co", "distance_Å": 5.59, "neighbours": 2, "spins": "parallel", "J_meV": 0.47}, {"pair": "Co–Co", "distance_Å": 5.59, "neighbours": 4, "spins": "parallel", "J_meV": 0.14}, {"pair": "Co–Co", "distance_Å": 6.11, "neighbours": 8, "spins": "33% opposed", "J_meV": 0.03}]}, "ground_state": {"method": "r²SCAN+U+rVV10", "program": "dft", "energy_above_hull_meV_per_atom": 189, "magnetic_order": "antiferromagnetic"}, "notes_on_the_results": {"notes": ["They are fitted to E = −Σ J e·e over pairs of unit vectors, so a positive J favours parallel spins. There are 8 couplings, out to 6.1 Å, which take in those of longer bonds. Of the couplings, 1 is too small to tell from none, and taken as none. The fit misses the energies by 0.07 meV per spin, where those energies span 13 meV per spin.", "All of one atom's couplings add up to: Co +8.20 meV. In such a sum each counts as positive where it favours this order. In the model, parallel spins lie 13 meV per spin above this order, with the structure held.", "Cooled in UppASD, the model ends in a spiral or canted state, 1.6 meV per spin below this order. That gain is 27.8% of the cooled state's energy. In that state the Co–Co pairs at 2.80 Å that are parallel in this order have a mean cosine of −0.50, and the Co–Co pairs at 2.80 Å that are opposed in this order have a mean cosine of −0.50.", "In a classical Monte Carlo (UppASD) the cooled state orders at 19 K, against 44 K in mean field. Since that state isn't the collinear order that was calculated, neither of its temperatures is given as a value.", "The remaining notes are on the crystal's structure and ground state.", "In its magnetic order, a distortion strains the crystal by up to 0.4%, which is averaged out in the structure that is given."]}, "run_times": {"this_property": ["r²SCAN+U+rVV10 single point, 13 runs (24 atoms, spin-polarised): from 13 s (49 k-points) to 27 s (48 k-points) on 16 vCPUs (AMD EPYC), summing to 3.7 min.", "r²SCAN+U+rVV10 single point, 4 runs (spin-polarised): from 12 s (12 atoms, 80 k-points) to 26 s (24 atoms, 49 k-points) on 4 vCPUs (AMD EPYC), summing to 78 s.", "UppASD, classical Heisenberg Monte Carlo temperature scan with the model's ground state (6 spins and 90 couplings per cell, supercells of some thousands of spins): 48 s on 16 vCPUs (AMD EPYC).", "Together these used 77 vCPU-minutes."]}}